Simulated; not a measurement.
{"formula": "TiCoPt2", "space_group": "P4/mmm", "property": "optical response and colour of a metal", "method": {"name": "r²SCAN", "program": "dft", "known_error": "In our tests on 21 metals, its reflectance near 633 nm missed the measured one by 4 percentage points in the median, but by 19 to 28 in copper, TiN and AuAl₂, and in an earlier test by 38 in VN."}, "notes": ["The spectrum is that of independent particles, without local fields or spin–orbit coupling. The free electrons' damping isn't calculated, but taken as 0.1 eV. The transitions between bands are smeared by 0.1 eV, and their lifetimes, which would smooth peaks and dips, are left out.", "A reflectance is a flat surface's at normal incidence, and the colour is that of its mirror reflection in daylight. They and ε are means over polarisations. The film is free-standing and has that mean ε, and the sunlight is AM1.5G. The sphere is far smaller than the wavelength, and a value for a range is a mean over photon energy.", "These are the figures of the magnetic order that is given, and can change much with that order. The plasma energy and colour can be far off if the moments are false.", "The lowest plasmon is taken as the first energy at which ε₁ rises through zero with an ε₂ under 2, or under 5 if that zero is sharp. The strongest peak of energy loss can lie far higher. Over 8 eV ε₁ often grazes zero, so the plasmon can be many eV wide, and another zero could have counted. Its energy hasn't been tested against measurement.", "The remaining notes are on the crystal's structure and ground state.", "r²SCAN can give a metal moments that are too large, or that the real one lacks, and can choose the wrong order."], "structure": {"cell": {"a": 3.852, "c": 3.782}, "sites": [["Ti", "1a", 0, 0, 0], ["Co", "1c", 0.5, 0.5, 0], ["Pt", "2e", 0, 0.5, 0.5]], "relaxed_in": "r²SCAN", "starting_structure": "a calculated one from the Alexandria database"}, "values": {"unscreened_plasma_energy_of_free_electrons_eV": 2.91, "least_unscreened_plasma_energy_over_polarisations_eV": 2.36, "polarisation_of_plasmon_and_onset": "across c", "lowest_plasmon_eV": 11.79, "interband_onset_eV": null, "reflectance_percent": {"450 nm": 63, "550 nm": 62, "633 nm": 63, "650 nm": 63}, "permittivity_at_633_nm": {"ε1": 6.4, "ε2": 42}, "interband_ε2": {"0.5 eV": 14, "0.75 eV": 22, "1 eV": 34, "1.25 eV": 47, "1.5 eV": 48, "2 eV": 41, "3 eV": 25, "5 eV": 8.4}, "colour_CIELAB": {"L*": 83, "a*": 0, "b*": -1, "C*": 1}, "sunlight_absorbed_by_an_opaque_piece_percent": 38, "daylight_through_a_10_nm_film_percent": 10, "width_of_hyperbolic_range_eV": 0.0, "absorption_of_a_small_sphere_in_water_um2_per_um3": {"400 to 700 nm": 8.0, "700 to 1350 nm": 2.1}, "mean_interband_ε2_from_800_to_2500_nm": 34}, "ground_state": {"method": "r²SCAN", "program": "dft", "energy_above_hull_meV_per_atom": 0, "magnetic_order": "antiferromagnetic"}, "notes_on_the_results": {"notes": ["The free electrons' plasma energy is 2.91 eV (3.1 across c and 2.4 along c). The plasmon is given for light polarised across c, where the crystal conducts best. That polarisation's ε₁ first rises through zero at 0.45 eV, but with an ε₂ of 25 that is too damped to count as a plasmon. The lowest zero that is sharp, or has little loss, is the plasmon at 11.79 eV.", "Up to 8 eV, the mean ε₂ of the transitions between bands has a local peak of 48 at 1.4 eV. For light polarised across c, the ε₂ of the transitions between bands is already over 1 at 0.3 eV, the lowest energy that is looked at, so no onset is given. A clear window, in which it stays under 1 just above the plasmon, is looked for only where the plasmon lies under 5 eV.", "At 633 nm, depending on the polarisation, it reflects 64% across c and 60% along c, a contrast of 4 points.", "The absorption of a small sphere of it in water has no strong, clear peak between 0.5 and 5 eV, but rises to 65 μm² per μm³ by 5 eV. The sphere's plasmon needs ε₁ near −3.5 and a small ε₂.", "From 1.67 eV to 1.92 eV, ε₁ is negative for one polarisation and positive for another, and that is the widest of several such stretches. But to count as hyperbolic it has to be larger in size than ε₂ in both, and no such range is 0.05 eV wide. Within that stretch it comes nearest at 1.76 eV, where ε is 22 + 47i across c and −5.2 + 43i along c."]}, "run_times": {"this_property": ["r²SCAN single point with independent-particle optics (8 atoms, 810 k-points, 405-point k-mesh for the optics, 143 bands, k·p interpolation between the k-points, spin-polarised): 2.6 min on 4 vCPUs (AMD EPYC)."]}}